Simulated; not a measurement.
{"formula": "ZnCoPdO4", "space_group": "Imma", "property": "lattice thermal conductivity", "of": {"temperature_K": 600}, "method": {"name": "the phonons' Boltzmann equation with three-phonon, four-phonon and isotope scattering but none by spins, and wave-like tunnelling between branches, on forces from r²SCAN+U", "program": "The DFT code, phono3py 4.13 and FourPhonon 1.3, with our own scripts for the force constants", "known_error": "In our test of r²SCAN near 300 K on 44 crystals that are bonded in three dimensions, it lay typically 13% above single crystals' measured values and 50% above polycrystals', and one in ten was off by a factor of 2. None of those was a metal or a magnet, or held hydrogen."}, "notes": ["The crystal is taken as perfectly ordered, and any mixing of its elements on one kind of site, as in a solid solution, would usually lower the conductivity, and greatly if their masses differ widely.", "The conductivity is a mean over directions, for the perfect lattice as it is at 0 K, whether or not that survives to this temperature.", "The force constants were fitted to the forces in 50 randomly displaced supercells, without the long-range forces of Born charges, for which the crystal's gap in r²SCAN+U is too narrow.", "The strongest bonds set the cubic forces' share, which says little of a loosely held atom.", "The carriers' medians are weighted by the heat that each mode carries, and that of the free path needn't be the product of the other two. These medians follow whichever modes still carry the heat, so more scattering can raise them.", "Branches are counted from the lowest at each wavevector.", "The phonons' mesh has 630 wavevectors, and a listed mode's share of the heat is that of all its equivalent wavevectors together. The modes nearest Γ also stand for the longer waves that the mesh misses, so their shares, and those of the lowest frequencies, depend on the mesh.", "Tunnelling between branches is in the conductivity, and is left out of the shares of the heat and of the medians.", "An element's sites are numbered in the order in which the structure lists them.", "The heat capacity and the diffusivity too are the vibrations' alone.", "Wavevectors q are in the reciprocal axes of the conventional cell.", "The remaining notes are on the crystal's structure and ground state.", "In our tests on oxides, the gap in r²SCAN with a U missed measured ones by 0.5 eV on average, and was about as often too wide as too narrow.", "r²SCAN+U can choose the wrong magnetic order, or give one to a crystal that really has none."], "caution": "Some of these results are doubtful; see the notes after them.", "values": {"conductivity_W_per_m_K": 9.6, "conductivity_by_axis_W_per_m_K": {"a": 8.1, "b": 12, "c": 8.5}, "isotopically_pure_conductivity_W_per_m_K": 9.7, "conductivity_in_100_nm_grains_W_per_m_K": 6.0, "conductivity_by_axis_within_one_100_nm_grain_W_per_m_K": {"a": 5.2, "b": 7.8, "c": 5.1}, "frequency_below_which_heat_is_carried_in_100_nm_grains_cm-1": {"50%": 83, "90%": 233}, "percent_of_heat_by_the_lowest_three_branches_in_100_nm_grains": 74, "lattice_thermal_diffusivity_mm2_per_s": 2.7, "isochoric_heat_capacity_MJ_per_m3_K": 3.52, "heat_carriers": {"median_free_path_nm": 54, "median_speed_km_per_s": 3.1, "median_lifetime_ps": 15, "percent_of_heat_capacity_that_carries_half_the_heat": 0.74}, "frequency_below_which_heat_is_carried_cm-1": {"50%": 65, "90%": 184}, "percent_of_heat_by_frequency_cm-1": {"0 to 50": 30, "50 to 100": 47, "100 to 150": 10, "150 to 200": 5, "200 to 250": 3, "250 to 300": 2, "over 300": 4}, "percent_of_heat_by_branch": {"1": 27, "2": 36, "3": 20, "4": 2, "5": 0, "6": 1, "7 to 42": 13}, "modes_that_carry_the_most_heat": [{"branch": 3, "at": "q = (0, 1/7, 0)", "equivalent_wavevectors": 2, "frequency_cm-1": 54, "speed_km_per_s": 6.7, "lifetime_ps": 32, "percent_of_heat": 2.8}, {"branch": 2, "at": "q = (1/9, 1/7, 1/5)", "equivalent_wavevectors": 8, "frequency_cm-1": 43, "speed_km_per_s": 3.4, "lifetime_ps": 39, "percent_of_heat": 2.4}, {"branch": 2, "at": "q = (0, 1/7, 0)", "equivalent_wavevectors": 2, "frequency_cm-1": 26, "speed_km_per_s": 3.3, "lifetime_ps": 110, "percent_of_heat": 2.2}, {"branch": 3, "at": "q = (1/9, 1/7, 0)", "equivalent_wavevectors": 4, "frequency_cm-1": 61, "speed_km_per_s": 6.1, "lifetime_ps": 18, "percent_of_heat": 2.0}, {"branch": 3, "at": "q = (0, 1/7, 1/5)", "equivalent_wavevectors": 4, "frequency_cm-1": 70, "speed_km_per_s": 6.2, "lifetime_ps": 17, "percent_of_heat": 2.0}, {"branch": 3, "at": "q = (1/9, 0, 1/5)", "equivalent_wavevectors": 4, "frequency_cm-1": 60, "speed_km_per_s": 5.9, "lifetime_ps": 20, "percent_of_heat": 2.0}, {"branch": 3, "at": "q = (1/9, 1/7, 1/5)", "equivalent_wavevectors": 8, "frequency_cm-1": 77, "speed_km_per_s": 5.8, "lifetime_ps": 11, "percent_of_heat": 2.0}, {"branch": 3, "at": "q = (0, 0, 1/5)", "equivalent_wavevectors": 2, "frequency_cm-1": 45, "speed_km_per_s": 5.8, "lifetime_ps": 29, "percent_of_heat": 1.8}], "heat_capacity_weighted_anharmonic_linewidth_percent_of_frequency": 2.5, "cubic_forces_at_classical_thermal_displacements_percent_of_harmonic": 22, "four_phonon_percent_of_heat_carrying_phonons_scattering": 11, "tunnelling_percent_of_conductivity": 5}, "structure": {"cell": {"a": 5.86, "b": 6.039, "c": 8.673}, "sites": [["Zn", "4e", 0, 0.25, 0.6458], ["Co", "4c", 0.25, 0.25, 0.25], ["Pd", "4a", 0, 0, 0], ["O", "8h", 0, 0.0177, 0.2311], ["O", "8i", 0.2296, 0.25, 0.0001]], "relaxed_in": "r²SCAN+U (U = 2.3 eV on Co)", "starting_structure": "a calculated one from the Alexandria database"}, "ground_state": {"method": "r²SCAN+U", "program": "dft", "energy_above_hull_meV_per_atom": 53, "magnetic_order": "antiferromagnetic"}, "notes_on_the_results": {"notes": ["Those differ slightly, which adds to the error of any difference between the runs, and can by itself fail a check.", "The forces are those of the antiferromagnetic state that was calculated, at 0 K. Its spins or orbitals then have less symmetry than the crystal, so the fit averages the force constants over their domains, and misses the harmonic forces by 2.1%. Heat that the spins carry is left out, and so is their scattering of phonons. That scattering would lower the lattice's part, above all where the spins are disordered. In our test at 300 K, MnF₂, MnO and MnTe, and NiO and Fe₂O₃ with a U, came out at 0.7 to 1.4 times their measured conductivities, but Cr₂O₃ at 3.4 times.", "The conductivity would be 12% higher without four-phonon scattering, and unchanged in the relaxation-time approximation.", "Our own correction for the longest sound waves, which phono3py's mesh samples poorly, gives 13% of the conductivity.", "The grains' walls are taken to scatter every phonon. The conductivity in grains includes 0.44 W/(m K) of tunnelling, which was calculated again with the walls' scattering added to the modes' widths. The values by axis within one grain include tunnelling.", "Tunnelling isn't calculated again for the mean values without four-phonon scattering and with one isotope of each element, but is held at 0.44 W/(m K).", "By the fitted force constants, the lowest optical mode at Γ is 132 cm⁻¹, with 77% of its kinetic energy on Co; and the lowest mode of the waves that double the cell, at q = (1/2, 0, 1/2), is 76 cm⁻¹, with 45% of its kinetic energy on Pd, 22% on O (11% on O1 and 11% on O2), 19% on Zn and 14% on Co. A mode can be low because its atoms are heavy, so these shares needn't show which atom is held most loosely.", "A separate calculation of its harmonic spectrum, by frozen waves, found no imaginary mode at its own wavevectors."]}, "run_times": {"this_property": ["Drawing of randomly displaced supercells: 3 s on 4 vCPUs (AMD EPYC).", "r²SCAN+U single point, 51 runs (spin-polarised): from 2.5 min (84 atoms, 18 k-points) to 29 min (140 atoms, 12 k-points) on 16 vCPUs (AMD EPYC), summing to 7.5 h.", "r²SCAN+U single point, 2 runs (140 atoms, 48 k-points, spin-polarised): 14 to 18 min each on 32 vCPUs (AMD EPYC).", "r²SCAN+U single point, with its SCF unconverged (140 atoms, 12 k-points, spin-polarised): 2.8 h on 16 vCPUs (AMD EPYC).", "r²SCAN+U single point (140 atoms, 12 k-points, spin-polarised): 85 min on 32 vCPUs (AMD EPYC).", "phono3py and FourPhonon, phonon Boltzmann transport with three-phonon scattering and randomly sampled four-phonon processes, after a fit of force constants to given forces (14 atoms, 630 three-phonon q-points): 5.2 min on 16 vCPUs (AMD EPYC).", "Together these used 227 vCPU-hours."]}}